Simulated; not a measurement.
{"formula": "C10H8BrN", "space_group": "P2_1/c", "property": "refractive index and optical absorption", "method": {"name": "r²SCAN+rVV10 by independent particles, moved to HSE06's gap, without excitons, local fields, phonons or spin–orbit coupling", "program": "dft", "known_error": "In our tests on three crystals of molecules or rare-gas atoms the refractive index was 6 to 9% too high, partly because their relaxed cells are denser than the measured ones."}, "notes": ["Local fields, which are strong in a molecule or a molecular ion, would lower the index most along its bonds, and can halve the birefringence.", "The onsets rest on HSE06's gap, which is too narrow in such crystals, and leave out excitons, which lower a real edge and so take back much of that error, or reverse it. In our two tests, that gap lay 0.3 and 0.4 eV above the measured edge of absorption.", "Coordinates of k are in the reciprocal axes of the conventional cell.", "The remaining notes are on the crystal's structure and ground state.", "In a crystal of molecules, the gap in r²SCAN+rVV10 was typically 35 to 45% narrower than by G₀W₀ in our tests."], "values": {"refractive_index_at_long_wavelengths": 1.95, "electronic_permittivity": 3.81, "refractive_index_at_589_nm": 2.06, "refractive_index_at_589_nm_by_polarisation": {"along b": 1.81, "nearly perpendicular to the bc plane": 2.08, "at 8° from c": 2.27}, "birefringence_at_long_wavelengths": 0.376, "birefringence_at_589_nm": 0.454, "abbe_number": 9.5, "onset_of_direct_absorption_at_1_per_μm_eV": 3.03, "onset_above_band_gap_eV": 0.0, "onset_of_direct_absorption_at_10_per_μm_eV": 3.32, "direct_absorption_at_589_nm_per_μm": 0, "efficiency_of_an_ideal_solar_cell_0.5_μm_thick_by_direct_absorption_percent": 4.2}, "structure": {"cell": {"a": 13.425, "b": 4.067, "c": 16.889, "beta": 118.9}, "sites": [["C", "4e", 0.0524, 0.1809, 0.1593], ["C", "4e", 0.0907, 0.2128, 0.5997], ["C", "4e", 0.1148, 0.2461, 0.7493], ["C", "4e", 0.1891, 0.0328, 0.6311], ["C", "4e", 0.2156, 0.0576, 0.7831], ["C", "4e", 0.2561, 0.5609, 0.2231], ["C", "4e", 0.2764, 0.5108, 0.3766], ["C", "4e", 0.3579, 0.7566, 0.2623], ["C", "4e", 0.3759, 0.6864, 0.412], ["C", "4e", 0.416, 0.6938, 0.8552], ["H", "4e", 0.0251, 0.5372, 0.3666], ["H", "4e", 0.0434, 0.2269, 0.0285], ["H", "4e", 0.0884, 0.1642, 0.2968], ["H", "4e", 0.244, 0.0859, 0.9195], ["H", "4e", 0.3535, 0.5615, 0.6472], ["H", "4e", 0.4239, 0.7343, 0.4841], ["H", "4e", 0.462, 0.0757, 0.2458], ["H", "4e", 0.4933, 0.5478, 0.8828], ["N", "4e", 0.406, 0.6102, 0.7131], ["Br", "4e", 0.2275, 0.5658, 0.0374]], "relaxed_in": "r²SCAN+rVV10", "starting_structure": "a measured one from the Crystallography Open Database"}, "ground_state": {"method": "r²SCAN+rVV10", "program": "dft", "energy_above_hull_meV_per_atom": 238, "magnetic_order": "none"}, "notes_on_the_results": {"notes": ["Every transition is moved up by 0.64 eV, which makes the least direct gap 3.03 eV, as in HSE06. That is also its band gap.", "The transition across r²SCAN+rVV10's least direct gap, at the zone-boundary point k = (0.5, 0, 0), is weak: its Kane energy 2|p|²/m is 0.62 eV, as a mean over polarisations. The first transition at that point whose mean Kane energy is 1 eV or more lies 1.20 eV higher.", "Some polarisation reaches 1 per μm at 3.03 eV, and at 3.55 eV all of them do, a spread of 0.52 eV. The first polarisation lies at 28° from c and the last at 50° from a, 82° apart.", "Up to 10 eV, the mean ε₂, smoothed by 0.1 eV, has peaks of 4.8 at 4.1 eV, 5.6 at 5.1 eV, 2.6 at 7.1 eV and 2.2 at 8.2 eV.", "Sunlight (AM1.5G) offers 1.7 mA/cm² above the band gap of 3.03 eV, of which a film 500 nm thick on a mirror, with no reflection at its front, absorbs 1.7. With only the radiative loss of a perfect absorber with that gap, a film's efficiency would be 4.2%."]}, "run_times": {"this_property": ["HSE06 single point with band energies (80 atoms, 15 k-points, bands at 8 k-points): 65 s on 32 vCPUs (Intel Xeon).", "r²SCAN+rVV10 single point with independent-particle optics (80 atoms, 24 k-points, 12-point k-mesh for the optics, 314 bands, k·p interpolation between the k-points): 77 s on 16 vCPUs (Intel Xeon).", "r²SCAN+rVV10 single point with independent-particle optics (80 atoms, 24 k-points, 1 k-point for the optics, 104 empty bands): 66 s on 16 vCPUs (Intel Xeon).", "Together these used 73 vCPU-minutes."]}}